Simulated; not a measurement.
{"formula": "Hf6PdSe2", "space_group": "P-62m", "property": "electric field gradients and quadrupole couplings", "method": {"name": "r²SCAN", "program": "dft", "known_error": "In our tests on 74 crystals, 83 quadrupole couplings of various elements lay typically 10% from the measured ones, and within 25% four times in five, though small ones can be far off."}, "notes": ["The gradients are for atoms at rest. Vzz is the tensor's principal value of largest size. A coupling is the size of eQVzz/h, for the isotope's tabulated quadrupole moment Q (Stone, IAEA, INDC(NDS)-0833, 2021). A site's number counts its element's sites in the structure's order.", "Spin–orbit coupling is left out, which can move the gradients at and beside Hf. In our tests it moved some heavy elements' by next to nothing, and Bi's in Bi₂Se₃ by over half."], "caution": "Some of these results are doubtful; see the notes after them.", "structure": {"cell": {"a": 7.453, "c": 3.627}, "sites": [["Hf", "3f", 0.4137, 0, 0], ["Hf", "3g", 0.7435, 0, 0.5], ["Pd", "1a", 0, 0, 0], ["Se", "2d", "1/3", "2/3", 0.5]], "relaxed_in": "r²SCAN", "starting_structure": "a guess, made by putting other elements into a known structure and scaling its cell"}, "values": {"sites": {"Hf1": {"Vzz_1e21_V_per_m2": -29.0, "asymmetry": 0.51, "Vzz_axis": "at right angles to c (towards a neighbouring Pd)", "isotope": "177Hf", "quadrupole_coupling_size_MHz": 2367, "highest_NQR_line_MHz": 494}, "Hf2": {"Vzz_1e21_V_per_m2": -18.4, "asymmetry": 0.51, "Vzz_axis": "along c", "isotope": "177Hf", "quadrupole_coupling_size_MHz": 1502, "highest_NQR_line_MHz": 313}, "Pd": {"Vzz_1e21_V_per_m2": null}, "Se": {"Vzz_1e21_V_per_m2": -4.02, "asymmetry": 0.0}}}, "ground_state": {"method": "r²SCAN", "program": "dft", "energy_above_hull_meV_per_atom": 156, "magnetic_order": "none"}, "notes_on_the_results": {"notes": ["In 10²¹ V/m², Vzz comes out as +5.09 (asymmetry 0.00) at Pd. That isn't given as a value, since it's what is left of large parts that cancel, on which our codes have disagreed.", "At Se, a coarser mesh of k-points may change the gradient by up to a quarter, or by 0.04 × 10²¹ V/m² where it is small."]}, "run_times": {"this_property": ["r²SCAN single point with electric field gradients (9 atoms, 2,783 k-points): 18 s on 16 vCPUs (AMD EPYC).", "r²SCAN single point with electric field gradients (9 atoms, 1,458 k-points): 49 s on 4 vCPUs (AMD EPYC).", "Together these used 8.1 vCPU-minutes."]}}